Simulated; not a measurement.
{"formula": "MgCrIn5", "space_group": "P4/mmm", "property": "relaxed structure and formation energy", "method": {"name": "r²SCAN", "program": "dft", "known_error": "On magnetic metals in our tests, it missed measured formation enthalpies by 0.08 eV per atom and volumes by 2% on average. Its competing phases and elements may have used any of our builds. Put on one zero, their energies agreed within 0.13 meV per atom in nine of ten, but about one magnetic run in fifty ended in another state."}, "notes": ["A learned potential took the relaxation's first steps, and DFT finished it. No distortion of lower symmetry was looked for, except any that an order of spins or orbitals brings, so the crystal may be unstable against one.", "The hull is built from a list of measured and predicted phases of these elements, in the same method. Most of those were relaxed by a learned potential and then loosely by DFT, which in a few left the potential's cell as it was.", "In our tests the cohesive energies of 22 transition metals missed by 0.4 eV per atom on average, and a compound carries its elements' errors in proportion.", "The states at the Fermi level are averaged over about 0.1 eV.", "A label such as In1 counts that element's sites, in the structure's order.", "Our list of phases has no other structure of this formula, so none was compared.", "r²SCAN puts the magnetic metals Cr, Fe and Co too low in energy beside many of their compounds, so one that has been made can seem unstable, most of all where that element is among its competing phases. In our tests, the formation energies of CoSb, Co₂P, Zr₂Co, HfCo₂, FeGe, FeSi and Cr₃Si lay about 0.1 to 0.2 eV per atom above measured ones, but those of Pt's alloys with Cr or Fe (CrPt₃, FePt, FePt₃ and Fe₃Pt) lay about as far below.", "r²SCAN can give a metal moments that are too large, or that the real one lacks, and can choose the wrong order."], "structure": {"cell": {"a": 4.822, "c": 7.162}, "sites": [["Mg", "1a", 0, 0, 0], ["Cr", "1b", 0, 0, 0.5], ["In", "1c", 0.5, 0.5, 0], ["In", "4i", 0, 0.5, 0.2831]], "relaxed_in": "r²SCAN", "before_relaxation": {"source": "a guess, made by putting other elements into a known structure and scaling its cell", "space_group": "P4/mmm", "cell": {"a": 4.655, "c": 7.616}, "sites": [["Mg", "1a", 0, 0, 0], ["Cr", "1b", 0, 0, 0.5], ["In", "1c", 0.5, 0.5, 0], ["In", "4i", 0, 0.5, 0.3055]]}}, "values": {"formation_energy_eV_per_atom": 0.017, "energy_above_hull_meV_per_atom": 65, "cohesive_energy_eV_per_atom": 2.44, "band_gap_eV": 0.0, "states_at_fermi_level_per_eV_per_atom": 0.39, "unenhanced_sommerfeld_coefficient_mJ_per_K2_per_mol_of_atoms": 0.93, "density_g_per_cm3": 6.49, "volume_Å3_per_atom": 23.79, "magnetic_order": "ferromagnetic", "kind_of_order_is_decided_in_this_method": true, "net_moment_μB_per_formula_unit": 3.8, "dimensions_of_bonding": 3, "is_polar": false, "nearest_neighbours_Å": {"Cr–In": 2.87, "In–In": 3.11, "Mg–In": 3.15}, "neighbours": {"Mg": "12 In (8 at 3.15 and 4 at 3.41 Å) and 2 Cr at 3.58 Å", "Cr": "8 In at 2.87 Å and 2 Mg at 3.58 Å", "In1": "8 In at 3.15 Å and 4 Mg at 3.41 Å [cuboctahedron]", "In2": "2 Cr at 2.87 Å, 7 In (1 at 3.11, 2 at 3.15 and 4 at 3.41 Å) and 2 Mg at 3.15 Å"}, "lowest_mixture_of_other_formulas": [{"formula": "Mg2In5", "space_group": "P4/mbm", "share_of_atoms": 0.5, "formation_energy_eV_per_atom": -0.096, "structure_is_by_analogy": true}, {"formula": "In", "share_of_atoms": 0.357}, {"formula": "Cr", "share_of_atoms": 0.143}], "energy_above_that_mixture_meV_per_atom": 65}, "notes_on_the_results": {"notes": ["The formation energy is relative to hcp Mg, antiferromagnetic bcc Cr and tetragonal In."]}, "run_times": {"relaxation_and_ground_state": ["The learned potential PET-OMat, first guess at the structure, which DFT may not use (7 atoms): 10 s on 4 vCPUs (AMD EPYC).", "r²SCAN single point, 7 runs (spin-polarised): from 8 s (7 atoms, 75 k-points) to 21 s (7 atoms, 512 k-points) on 4 vCPUs (AMD EPYC), summing to 1.9 min.", "r²SCAN single point, 4 runs (spin-polarised): from 10 s (14 atoms, 128 k-points, light settings) to 17 s (28 atoms, 64 k-points, light settings) on 16 vCPUs (AMD EPYC), summing to 51 s.", "r²SCAN relaxation, 2 runs (spin-polarised): 11 s (7 atoms, 216 k-points, 6 steps) and 31 s (14 atoms, 128 k-points, 12 steps) on 16 vCPUs (AMD EPYC).", "r²SCAN single point with band energies (7 atoms, 512 k-points, bands at 138 k-points, spin-polarised): 13 s on 16 vCPUs (AMD EPYC).", "Together these used 36 vCPU-minutes."]}}